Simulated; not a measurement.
{"formula": "Y12ScIn3", "space_group": "P4/mmm", "property": "orbital make-up of the electronic states", "method": {"name": "r²SCAN, with Löwdin's projections of the states", "program": "our DFT code", "known_error": "In our tests on 61 crystals, our DFT code and VASP agreed within 0.05 eV on a centre and 1 point on a share nine times in ten, but another choice of orbitals often changes a share by 10 to 60% of itself, and typically moves a centre by 0.1 eV, or by 0.3 for an early metal's d and 0.7 for a metal's p."}, "notes": ["Our DFT code projects the states on free atoms' orbitals, made orthogonal by Löwdin's method, and our own script averages over energy, so counts and shares are approximate.", "A shell's centre is the mean energy of the middle 80% of its filled states, over all its element's atoms, and its marks are the means around their 10% and 90% points. Its count includes its share of the bonds, so a formally empty shell has one too.", "Energies are from the Fermi level, and states are counted down to −17 eV. A shell may have gaps between its marks, so its centre is a mean and needn't be a level. Weight in a distant band can pull a mark far out, and the centre too.", "Densities of states are of both spins, and are converged to about 5%, except beside narrow peaks and in dips. Those at the Fermi level are averaged over about 0.1 eV, so beside a steep edge they take in its tail.", "The rest of the states lies in shells that aren't named, such as most elements' outer s, or in no orbital, as between the atoms. Most metals' empty p shells aren't projected on, so their neighbours' counts and shares take in part of that weight.", "The d shells of Y and Sc are wide enough to take in part of the neighbours' states, so their weight in the filled states and at the Fermi level can be too high.", "These states are calculated without spin–orbit coupling, which would split In 5p."], "caution": "The crystal's structure or ground state is in some doubt; see the notes after the results.", "structure": {"cell": {"a": 4.882, "c": 19.891}, "sites": [["Y", "1a", 0, 0, 0], ["Y", "1b", 0, 0, 0.5], ["Y", "2g", 0, 0, 0.2554], ["Y", "4i", 0, 0.5, 0.1307], ["Y", "4i", 0, 0.5, 0.3775], ["Sc", "1c", 0.5, 0.5, 0], ["In", "1d", 0.5, 0.5, 0.5], ["In", "2h", 0.5, 0.5, 0.2551]], "relaxed_in": "r²SCAN", "starting_structure": "a calculated one from the Alexandria database"}, "values": {"filled_shells": {"Y 4d": {"electrons_per_atom": 2.1, "centre_eV": -1.08, "lower_mark_eV": -3.0, "upper_mark_eV": -0.2}, "Sc 3d": {"electrons_per_atom": 1.6, "centre_eV": -0.66, "lower_mark_eV": -1.7, "upper_mark_eV": -0.1}, "In 5s": {"electrons_per_atom": 1.2, "centre_eV": -5.63, "lower_mark_eV": -6.2, "upper_mark_eV": -4.1}, "In 5p": {"electrons_per_atom": 2.6, "centre_eV": -1.63, "lower_mark_eV": -3.1, "upper_mark_eV": -0.6}}, "states_at_the_fermi_level_per_eV_per_atom": 0.83, "mean_states_per_eV_per_atom_in_ranges_from_the_fermi_level": {"−1.5 to 0 eV": 1.07, "−0.3 to 0 eV": 1.03, "0 to 0.3 eV": 0.95, "0 to 1.5 eV": 1.19}, "shares_at_the_fermi_level_percent": {"Y 4d": 76, "Sc 3d": 9, "In 5p": 4, "the rest": 11}, "states_at_the_fermi_level_per_eV_per_atom_of_its_element": {"Y 4d": 0.84, "Sc 3d": 1.22, "In 5s": 0.007, "In 5p": 0.19}}, "ground_state": {"method": "r²SCAN", "program": "our DFT code", "energy_above_hull_meV_per_atom": 54, "magnetic_order": "ferromagnetic"}, "notes_on_the_results": {"notes": ["Within 1.5 eV of the Fermi level the density of states, per eV and atom and averaged over about 0.1 eV, is highest (1.50) at −1.05 eV. Within 1.5 eV of the Fermi level it is lowest (0.71) at −1.40 eV.", "The remaining notes are on the crystal's structure and ground state.", "DFT often gives a metal weak moments that the real one lacks, so this one's may not be real."]}, "run_times": {"this_property": ["Our DFT code, r²SCAN single point with density of states (16 atoms, 147 k-points, 784-point k-mesh for the density of states, spin-polarised): 1.8 min on 16 vCPUs (AMD EPYC)."]}}